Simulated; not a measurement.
{"formula": "Ag5SbS4", "space_group": "Cmc2_1", "property": "Pockels effect", "method": {"name": "r²SCAN perturbation theory for χ⁽²⁾, the Raman tensors, the Born charges and the vibrations at Γ, in a clamped cell at 0 K and at low optical frequency", "program": "The DFT code, with our own scripts for combining those by Veithen, Gonze and Ghosez's formula", "known_error": "The error of these figures isn't known, since our tests against measurement counted no such run."}, "notes": ["The values leave out spin–orbit coupling.", "The remaining notes are on the crystal's structure and ground state.", "r²SCAN puts Cu's and Ag's filled d levels too high, so such a compound's gap is typically 0.6 to 1.1 eV too narrow, and can close."], "caution": "Some of these results are doubtful; see the notes after them.", "values": {"largest_r_pm_per_V": null, "largest_n3r_pm_per_V": null, "largest_n3r_over_the_permittivity_along_the_field_pm_per_V": null}, "structure": {"cell": {"a": 7.79, "b": 12.387, "c": 8.811}, "sites": [["Ag", "4a", 0, 0.1426, 0], ["Ag", "8b", 0.1927, 0.0592, 0.3485], ["Ag", "8b", 0.1845, 0.3776, 0.161], ["Sb", "4a", 0, 0.3267, 0.5645], ["S", "4a", 0, 0.0254, 0.6522], ["S", "4a", 0, 0.4843, 0.9713], ["S", "8b", 0.2318, 0.2659, 0.3974]], "relaxed_in": "r²SCAN", "starting_structure": "a measured one from the Crystallography Open Database"}, "ground_state": {"method": "r²SCAN", "program": "dft", "energy_above_hull_meV_per_atom": 8, "magnetic_order": "none"}, "notes_on_the_results": {"notes": ["This run failed a check, so its figures are only in these notes, as calculated, and aren't given as values. The polar vibrations' springs are so weak, above all that of the one at 13 cm⁻¹, that an error of 0.06 eV/Å² in the force constants could change the result by more than a quarter. That vibration's kinetic energy is 97% Ag.", "The electrons' response keeps r²SCAN's own gap, which is about 1.0 eV on its k-mesh, though a mesh can miss the band edges. The cell is clamped, as above its acoustic resonances, so the part that a piezoelectric strain adds is left out.", "r in pm/V, with its electrons' and its ions' parts in brackets, and x, y and z along a, b and c: r₅₁ = −2.17 (+0.29, −2.46), r₁₃ = −2.16 (+0.27, −2.44), r₄₂ = +1.05 (+1.14, −0.09), r₂₃ = +0.80 (+1.14, −0.34), r₃₃ = −0.46 (+1.65, −2.11), and symmetry gives the rest.", "The largest coefficient for any polarisation of the light and direction of the field is 2.60 pm/V, for light polarised at θ = 53° from z and φ = 0° from x, and a field at θ = 53° from z and φ = 0° from x. The clamped permittivity along that field is 18.3.", "Of that coefficient, taken as positive, the electrons give −0.68 pm/V and the ions +3.28. The ions' largest parts come from the vibrations at 95 cm⁻¹ (+0.68 pm/V, with its kinetic energy 77% on Ag and 17% on S), 195 cm⁻¹ (+0.50 pm/V, with 70% on S and 27% on Ag) and 210 cm⁻¹ (+0.49 pm/V, with 77% on S and 22% on Ag). With the force constants stiffer by an assumed error of 0.06 eV/Å², the largest r would be about 2.60 pm/V. With them as much softer, it could change far more.", "The electrons' refractive index n at low frequency is 3.006 for light polarised along a, 2.927 along b and 2.919 along c. A field E changes the refractive index n by −n³rE/2.", "The product n³r reaches 68.4 pm/V, for about the same light and field as r.", "The ratio of n³r to the clamped permittivity along the field reaches 3.84 pm/V, for light polarised at θ = 61° from z and φ = 0° from x, and a field at θ = 36° from z and φ = 0° from x. There n is 2.985, the clamped permittivity is 17.3, and r is 2.51 pm/V, of which the electrons give −0.63 pm/V and the ions +3.13. The ions' largest parts come from the vibrations at 210 cm⁻¹ (+0.62 pm/V, with its kinetic energy 77% on S and 22% on Ag) and 38 cm⁻¹ (+0.58 pm/V, with 77% on Ag and 15% on Sb). With the force constants stiffer by an assumed error of 0.06 eV/Å², the r in the largest n³r over the permittivity would be about 2.46 pm/V. With them as much softer, it could change far more."]}, "run_times": {"this_property": ["r²SCAN DFPT Raman tensors and χ⁽²⁾ with their ground state (20 atoms, 48 k-points, 294-point k-mesh for the density and further k-points of its own for the field's response): 7.8 min on 16 vCPUs (AMD EPYC).", "r²SCAN DFPT Γ-point phonons, permittivity and Born charges with their ground state (20 atoms, 60 k-points, further k-points of its own for the field's response): 5.0 min on 16 vCPUs (AMD EPYC).", "r²SCAN DFPT Γ-point phonons with their ground state (20 atoms, 240 k-points): 7.7 min on 16 vCPUs (AMD EPYC).", "Together these used 5.5 vCPU-hours."]}}